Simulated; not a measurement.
{"formula": "Ag6Zn2Ga", "space_group": "C2/c", "property": "Bader charges", "method": {"name": "r²SCAN, with Bader's analysis of the density", "program": "our DFT code", "known_error": "In our tests on over 100 crystals, our DFT code's and VASP's mean charges of an element differed by 0.01 e in the median, and by about 0.3 e at most, in perchlorates, where our DFT code's match a calculation with all the electrons."}, "notes": ["A Bader charge is not an oxidation state: in a salt it's usually smaller, and in an alloy it also counts how the atoms share the space.", "Our own script averages the atoms' charges, and gives any maximum of the density on a bond between two like atoms of a non-metal or metalloid to those atoms.", "Electrons between the atoms, as in an electride, count as an atom's unless the density has a maximum there."], "structure": {"cell": {"a": 13.049, "b": 9.473, "c": 4.852, "beta": 97.24}, "sites": [["Ag", "8f", 0.0581, 0.1228, 0.0219], ["Ag", "8f", 0.111, 0.3725, 0.3144], ["Ag", "8f", 0.2236, 0.3742, 0.8549], ["Zn", "8f", 0.1685, 0.1228, 0.5832], ["Ga", "4e", 0, 0.6283, 0.25]], "relaxed_in": "r²SCAN", "starting_structure": "a calculated one from the Alexandria database"}, "values": {"mean_charges_e": {"Ag": -0.16, "Zn": 0.33, "Ga": 0.27}, "mean_basin_volumes_Å3": {"Ag": 17.7, "Zn": 13.6, "Ga": 15.3}}, "ground_state": {"method": "r²SCAN", "program": "our DFT code", "energy_above_hull_meV_per_atom": 55, "magnetic_order": "none"}, "run_times": {"this_property": ["Our DFT code, r²SCAN single point with Bader charges (18 atoms, 324 k-points): 49 s on 16 vCPUs (Intel Xeon)."]}}